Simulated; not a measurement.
{"formula": "SmCuSb2", "space_group": "P4/nmm", "property": "orbital make-up of the electronic states", "method": {"name": "r²SCAN, with Löwdin's projections of the states", "program": "our DFT code", "known_error": "In our tests on 61 crystals, our DFT code and VASP agreed within 0.05 eV on a centre and 1 point on a share nine times in ten, but another choice of orbitals often changes a share by 10 to 60% of itself, and typically moves a centre by 0.1 eV, or by 0.3 for an early metal's d and 0.7 for a metal's p."}, "notes": ["Our DFT code projects the states on free atoms' orbitals, made orthogonal by Löwdin's method, and our own script averages over energy, so counts and shares are approximate.", "A shell's centre is the mean energy of the middle 80% of its filled states, over all its element's atoms, and its marks are the means around their 10% and 90% points. Its count includes its share of the bonds, so a formally empty shell has one too.", "Energies are from the Fermi level, and states are counted down to −12 eV, or −17 for Sm 5d, Sb 5s and Sb 5p. A shell may have gaps between its marks, so its centre is a mean and needn't be a level. Weight in a distant band can pull a mark far out, and the centre too.", "Densities of states are of both spins, and are converged to about 5%, except beside narrow peaks and in dips. Those at the Fermi level are averaged over about 0.1 eV, so beside a steep edge they take in its tail.", "The rest of the states lies in shells that aren't named, such as most elements' outer s, or in no orbital, as between the atoms. Most metals' empty p shells aren't projected on, so their neighbours' counts and shares take in part of that weight.", "The d shell of Sm is wide enough to take in part of the neighbours' states, so its weight in the filled states and at the Fermi level can be too high.", "These states are calculated without spin–orbit coupling, which would split Sb 5p.", "The remaining notes are on the crystal's structure and ground state.", "Sm is calculated as trivalent, with its 4f electrons held in the core, so their moment and levels are left out. Its PAW file is pslibrary's, regenerated with an added f projector that was set by agreement with VASP.", "The ground state's values with spin–orbit coupling are our DFT code's without it, plus the changes that VASP finds in r²SCAN, since our DFT code can't add it with our PAW files that hold 4f electrons in the core."], "caution": "The crystal's structure or ground state is in some doubt; see the notes after the results.", "structure": {"origin_choice": 2, "cell": {"a": 4.29, "c": 10.218}, "sites": [["Sm", "2c", 0.25, 0.25, 0.2519], ["Cu", "2a", 0.75, 0.25, 0], ["Sb", "2b", 0.75, 0.25, 0.5], ["Sb", "2c", 0.25, 0.25, 0.8472]], "relaxed_in": "r²SCAN", "starting_structure": "a calculated one from the Materials Project"}, "values": {"filled_shells": {"Sm 5d": {"electrons_per_atom": 2.3, "centre_eV": -2.72, "lower_mark_eV": null, "upper_mark_eV": -0.7}, "Cu 3d": {"electrons_per_atom": 9.8, "centre_eV": -3.17, "lower_mark_eV": -4.1, "upper_mark_eV": -2.1}, "Sb 5s": {"electrons_per_atom": 1.6, "centre_eV": -9.62, "lower_mark_eV": -11.3, "upper_mark_eV": -4.9}, "Sb 5p": {"electrons_per_atom": 3.6, "centre_eV": -3.1, "lower_mark_eV": -5.9, "upper_mark_eV": -0.9}}, "states_at_the_fermi_level_per_eV_per_atom": 0.29, "mean_states_per_eV_per_atom_in_ranges_from_the_fermi_level": {"−1.5 to 0 eV": 0.45, "−0.3 to 0 eV": 0.3, "0 to 0.3 eV": 0.2, "0 to 1.5 eV": 0.21}, "shares_at_the_fermi_level_percent": {"Sb 5p": 60, "Sm 5d": 21, "Cu 3d": 9, "Sb 5s": 5, "the rest": 5}, "states_at_the_fermi_level_per_eV_per_atom_of_its_element": {"Sm 5d": 0.25, "Cu 3d": 0.1, "Sb 5s": 0.027, "Sb 5p": 0.35}}, "ground_state": {"method": "r²SCAN", "program": "our DFT code", "energy_above_hull_meV_per_atom": 0, "magnetic_order_without_4f_moments": "none"}, "notes_on_the_results": {"notes": ["Part of Sm 5d lies far down, among the s bands, which pull its lower mark down to −8.1 eV, so that isn't given as a value.", "Within 1.5 eV of the Fermi level the density of states, per eV and atom and averaged over about 0.1 eV, is highest (0.67) at the lower end of that range. Within 1.5 eV of the Fermi level it is lowest (0.15) at +0.45 eV.", "The remaining notes are on the crystal's structure and ground state.", "Learned potentials relaxed some other structures of this formula and put them higher, and DFT didn't calculate them, so one may still be lower."]}, "run_times": {"this_property": ["Our DFT code, r²SCAN single point with density of states (8 atoms, 256 k-points, 1,575-point k-mesh for the density of states): 13 s on 16 vCPUs (AMD EPYC)."]}}